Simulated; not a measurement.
{"formula": "Cr3Mn3P2", "space_group": "C2", "property": "magnetic moments under pressure", "method": {"name": "r²SCAN, from cells of slightly less and more volume with the shape and atoms relaxed, at 0 K", "program": "dft", "known_error": "In our tests of r²SCAN on three strongly magnetic metals, the net moment's fall with pressure was within 12% of the measured one in two of them, but three times too small in YFe₂, and in 29 crystals whose d ln m/d ln V was 1 or more, another meta-GGA found no magnetic order in half, and typically differed by a factor of two in the rest."}, "notes": ["r²SCAN can give V, Cr or Mn moments that are too large, or that the real metal lacks, and may then make it far too soft. In one test, on ten metals in which a third or more of the atoms were of those elements and had at least 1 μB, three bulk moduli were 24 to 43% below the measured ones, and the rest within 18%.", "The remaining notes are on the crystal's structure and ground state.", "r²SCAN puts the magnetic metals Cr, Fe and Co too low in energy beside many of their compounds, so one that has been made can seem unstable, most of all where that element is among its competing phases.", "r²SCAN can give a metal moments that are too large, or that the real one lacks, and can choose the wrong order.", "r²SCAN's large moments on Cr or Mn made several metals' volumes over 5% too large in our tests."], "structure": {"cell": {"a": 13.433, "b": 4.736, "c": 9.384, "beta": 134.58}, "sites": [["Cr", "4c", 0.0813, 0, 0.4707], ["Cr", "4c", 0.1111, 0.4653, 0.6919], ["Cr", "4c", 0.2112, 0.9881, 0.8779], ["Mn", "4c", 0.0399, 0.2274, 0.8996], ["Mn", "4c", 0.1398, 0.7469, 0.174], ["Mn", "4c", 0.1657, 0.4755, 0.4515], ["P", "4c", 0.0487, 0.7222, 0.8445], ["P", "4c", 0.2043, 0.2494, 0.2537]], "relaxed_in": "r²SCAN", "starting_structure": "a calculated one from the Materials Project"}, "values": {"log_moment_slope_with_log_volume": 1.32, "hydrostatic_bulk_modulus_GPa": 74.6}, "ground_state": {"method": "r²SCAN", "program": "dft", "energy_above_hull_meV_per_atom": 52, "magnetic_order": "antiferromagnetic"}, "notes_on_the_results": {"notes": ["With 2% less and more volume (steps of 0.02 in ln V), and the shape and atoms relaxed, in the same magnetic order, the pressure changes by +1.57 and −1.41 GPa, which is a bulk modulus of 74.6 GPa. Each 1% of volume changes a by 0.33%, b by 0.45% and c by 0.26%, and the angles too.", "The integral of the spin density's size, which is 2.53 μB per atom, changes by −2.70% when squeezed and by +2.58% when stretched, so d ln m/d ln V is 1.32."]}, "run_times": {"this_property": ["r²SCAN relaxation in a fixed cell, 9 runs (32 atoms, 216 k-points, spin-polarised): from 2.3 min (2 steps) to 5.0 min (4 steps) on 16 vCPUs (Intel Xeon), summing to 35 min."]}}